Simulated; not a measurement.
{"formula": "La2PH3", "space_group": "P-3m1", "property": "spin–orbit splittings at the band edges", "method": {"name": "r²SCAN with spin–orbit coupling", "program": "dft", "known_error": "In our tests on 11 semiconductors with no atom heavier than tellurium, r²SCAN's split-off energies were typically 5% under the measured ones (in Carrier and Wei, arXiv:cond-mat/0403409), while its gaps are usually too narrow, and its spin splittings have had only one test against measurement (Sakano et al., arXiv:1205.3005)."}, "notes": ["The bands, and so the gap, were made self-consistent with spin–orbit coupling, with no atom moved.", "The crystal has an inversion, which with time reversal keeps every level twofold, so no band's spins are split.", "Coordinates of k are in the reciprocal axes of the conventional cell.", "The remaining notes are on the crystal's structure and ground state.", "The gap in r²SCAN is typically 20 to 30% too narrow, by our tests."], "values": {"r²SCAN_gap_without_the_coupling_eV": 1.31, "r²SCAN_gap_with_the_coupling_eV": 1.31, "valence_top_at": "near k = (0.11, 0, 0.01)", "conduction_bottom_at": "L", "valence_spin_splitting_meV": 0, "valence_spin_splitting_coefficient_α_eV_Å": 0, "conduction_spin_splitting_meV": 0, "conduction_spin_splitting_coefficient_α_eV_Å": 0}, "structure": {"cell": {"a": 4.114, "c": 6.699}, "sites": [["La", "2d", "1/3", "2/3", 0.2713], ["P", "1a", 0, 0, 0], ["H", "1b", 0, 0, 0.5], ["H", "2d", "1/3", "2/3", 0.6382]], "relaxed_in": "r²SCAN", "starting_structure": "a guess, made by putting other elements into another crystal's structure, and relaxing or resizing it with learned potentials"}, "ground_state": {"method": "r²SCAN", "program": "dft", "energy_above_hull_meV_per_atom": 0, "magnetic_order": "none"}, "notes_on_the_results": {"notes": ["Without the coupling, neither edge is a threefold level that lies clear of the other bands, so no split-off energy is given."]}, "run_times": {"this_property": ["r²SCAN+SOC single point with band energies (6 atoms, 144 k-points, with a search for the band edges over many further k-points): 5 s on 16 vCPUs (AMD EPYC)."]}}